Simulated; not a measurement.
{"formula": "CsTl2NpI8", "space_group": "P-1", "property": "magnetic ground state among collinear orders", "method": {"name": "r²SCAN+U (U = 1 eV on Np)", "program": "dft", "known_error": "Our tests don't give its error for the magnetic order of a compound of Np or Pu, and it can choose the wrong order, or give one to a crystal that really has none."}, "notes": ["The moments are spins alone, and a site's is that within a sphere whose radius is about 0.4 of its atom's shortest bond.", "A label such as I1 counts that element's sites, in the structure's order.", "The values with spin–orbit coupling rest on a further run, with no atom moved and the spins started along c. All the others leave it out. A small change in an actinide's spin doesn't show that the coupling matters little.", "The polarisation is averaged over about 0.1 eV.", "The moments on neptunium are the spins alone, without the orbital moment, which opposes the spin and is usually as large or larger. The real moments on neptunium, and their order, may be quite different, or they may vanish."], "caution": "Some of these results are doubtful; see the notes after them.", "values": {"magnetic_order": "ferromagnetic", "kind_of_order_is_decided_in_this_method": false, "net_moment_μB_per_formula_unit": 3.0, "magnetisation_T": 0.065, "site_moments_μB": {"Np": 3.17, "I1": -0.04, "I2": -0.05, "I4": -0.04}, "spin_polarisation_at_fermi_level_percent": 9, "with_spin_orbit": {"sizes_of_spin_moments_μB": {"Np": 3.02}, "net_spin_moment_μB_per_formula_unit": 3.1}, "without_it_on_the_same_k_points": {"sizes_of_spin_moments_μB": {"Np": 3.19}, "net_spin_moment_μB_per_formula_unit": 3.2}, "list_of_orders": [{"order": "spins opposed in all of the Np–Np pairs at 6.71 Å, all at 8.26 Å and none at 10.24 Å", "energy_meV_per_magnetic_atom": -25}, {"order": "spins opposed in all of the Np–Np pairs at 6.71 Å, none at 8.26 Å and all at 10.24 Å", "energy_meV_per_magnetic_atom": -24}, {"order": "spins opposed in all of the Np–Np pairs at 6.71 Å, all at 8.26 Å and all at 10.24 Å", "energy_meV_per_magnetic_atom": -4.6}, {"order": "spins opposed in all of the Np–Np pairs at 6.71 Å, none at 8.26 Å and none at 10.24 Å", "energy_meV_per_magnetic_atom": -3.6}, {"order": "parallel spins", "energy_meV_per_magnetic_atom": 0}]}, "structure": {"cell": {"a": 6.707, "b": 8.263, "c": 10.244, "alpha": 88.48, "beta": 71.88, "gamma": 86.08}, "sites": [["Cs", "1a", 0, 0, 0], ["Tl", "2i", 0.3881, 0.5414, 0.311], ["Np", "1f", 0.5, 0, 0.5], ["I", "2i", 0.1755, 0.2707, 0.6144], ["I", "2i", 0.1996, 0.7542, 0.643], ["I", "2i", 0.2448, 0.4982, 0.0061], ["I", "2i", 0.3881, 0.9748, 0.2374]], "relaxed_in": "r²SCAN+U (U = 1 eV on Np)", "starting_structure": "a calculated one from the Alexandria database"}, "ground_state": {"method": "r²SCAN+U", "program": "dft", "energy_above_hull_meV_per_atom": 28}, "notes_on_the_results": {"notes": ["By their coarse meshes of k-points, the list's energies can be several meV off.", "The magnetic order is undecided, since the states that were compared may fill their orbitals differently. The values are for the one that ends lowest.", "This is the lowest state found from eight collinear starts. The list's distances and energies, per Np, are from rougher runs with fewer k-points, on the structure relaxed from parallel spins. With the two compared states relaxed and with the full k-points, the best other state lies 5.1 meV per Np higher. The list leaves out further states, from −1.0 up.", "The rougher runs and the final ones disagree by far more than their k-points explain, so they probably reached different fillings of the orbitals. So the differences from parallel spins in the list aren't couplings of the spins, and the order is in doubt.", "The electrons with a U may settle in several states, and this is the lowest that a search found in this cell.", "The crystal comes out as a metal with its U, which suits insulators: a U favours moments, and an order of charges or orbitals that would open a gap can be missed."]}}